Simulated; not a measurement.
{"formula": "Ag2W2O7", "space_group": "P-1", "property": "infrared spectrum", "method": {"name": "r²SCAN, from the harmonic vibrations at Γ and the Born charges", "program": "dft", "known_error": "In our tests of r²SCAN on 200 measured infrared and Raman lines of 41 crystals, half of the frequencies were within 1.6% and nine in ten within 7%, soft ones worst, but no intensity was compared with a measurement."}, "notes": ["By symmetry, the optical modes are 33Ag, seen in Raman spectra alone; and 30Au, seen in infrared spectra alone.", "Only a few kinds of bond are examined in naming a mode's motion, so it may also stretch others.", "The lines are at their harmonic, transverse frequencies. Stability away from Γ wasn't calculated. Intensities are areas, averaged over directions and for a mole of the formula as it's written. A relative one has the largest as 100, and is null where symmetry forbids the line. Only the main shares of the kinetic energy are given.", "The values leave out spin–orbit coupling.", "The remaining notes are on the crystal's structure and ground state.", "r²SCAN puts Cu's and Ag's filled d levels too high, so such a compound's gap is typically 0.8 to 1.5 eV too narrow, and can close."], "caution": "The crystal's structure or ground state is in some doubt; see the notes after the results.", "values": {"infrared_active_lines": 30, "strongest_line_cm-1": 722, "its_intensity_km_per_mol": 2050, "total_intensity_km_per_mol": 10281, "highest_polar_longitudinal_frequency_cm-1": 1003, "lines": [{"frequency_cm-1": 39, "symmetry": "Ag", "relative_intensity": null, "raman_active": true, "kinetic_energy": "Ag 93%"}, {"frequency_cm-1": 47, "symmetry": "Au", "relative_intensity": 2, "raman_active": false, "kinetic_energy": "Ag 70%, W 22%"}, {"frequency_cm-1": 54, "symmetry": "Ag", "relative_intensity": null, "raman_active": true, "kinetic_energy": "Ag 50%, W 36%"}, {"frequency_cm-1": 62, "symmetry": "Au", "relative_intensity": 0, "raman_active": false, "kinetic_energy": "Ag 97%"}, {"frequency_cm-1": 63, "symmetry": "Ag", "relative_intensity": null, "raman_active": true, "kinetic_energy": "Ag 72%, W 23%"}, {"frequency_cm-1": 69, "symmetry": "Ag", "relative_intensity": null, "raman_active": true, "kinetic_energy": "W 47%, Ag 45%"}, {"frequency_cm-1": 85, "symmetry": "Au", "relative_intensity": 3, "raman_active": false, "kinetic_energy": "Ag 69%, W 22%"}, {"frequency_cm-1": 85, "symmetry": "Ag", "relative_intensity": null, "raman_active": true, "kinetic_energy": "Ag 55%, W 32%"}, {"frequency_cm-1": 87, "symmetry": "Ag", "relative_intensity": null, "raman_active": true, "kinetic_energy": "Ag 74%, W 18%"}, {"frequency_cm-1": 90, "symmetry": "Au", "relative_intensity": 0, "raman_active": false, "kinetic_energy": "Ag 68%, W 25%"}, {"frequency_cm-1": 104, "symmetry": "Ag", "relative_intensity": null, "raman_active": true, "kinetic_energy": "Ag 57%, W 31%"}, {"frequency_cm-1": 105, "symmetry": "Au", "relative_intensity": 0, "raman_active": false, "kinetic_energy": "Ag 48%, W 33%, O 19%"}, {"frequency_cm-1": 112, "symmetry": "Ag", "relative_intensity": null, "raman_active": true, "kinetic_energy": "W 57%, Ag 22%, O 21%"}, {"frequency_cm-1": 119, "symmetry": "Ag", "relative_intensity": null, "raman_active": true, "kinetic_energy": "O 42%, W 32%, Ag 26%"}, {"frequency_cm-1": 124, "symmetry": "Au", "relative_intensity": 0, "raman_active": false, "kinetic_energy": "Ag 57%, W 23%, O 21%"}, {"frequency_cm-1": 131, "symmetry": "Ag", "relative_intensity": null, "raman_active": true, "kinetic_energy": "O 38%, Ag 35%, W 27%"}, {"frequency_cm-1": 137, "symmetry": "Au", "relative_intensity": 0, "raman_active": false, "kinetic_energy": "O 64%, W 20%, Ag 16%"}, {"frequency_cm-1": 147, "symmetry": "Au", "relative_intensity": 2, "raman_active": false, "kinetic_energy": "Ag 38%, O 38%, W 24%"}, {"frequency_cm-1": 161, "symmetry": "Ag", "relative_intensity": null, "raman_active": true, "kinetic_energy": "W 49%, Ag 27%, O 23%"}, {"frequency_cm-1": 170, "symmetry": "Ag", "relative_intensity": null, "raman_active": true, "kinetic_energy": "W 45%, O 38%, Ag 17%"}, {"frequency_cm-1": 171, "symmetry": "Au", "relative_intensity": 0, "raman_active": false, "kinetic_energy": "W 53%, O 32%"}, {"frequency_cm-1": 174, "symmetry": "Au", "relative_intensity": 0, "raman_active": false, "kinetic_energy": "O 59%, W 33%"}, {"frequency_cm-1": 189, "symmetry": "Ag", "relative_intensity": null, "raman_active": true, "kinetic_energy": "O 79%, W 18%"}, {"frequency_cm-1": 210, "symmetry": "Au", "relative_intensity": 14, "raman_active": false, "kinetic_energy": "O 81%, W 15%"}, {"frequency_cm-1": 211, "symmetry": "Ag", "relative_intensity": null, "raman_active": true, "kinetic_energy": "O 75%, W 23%"}, {"frequency_cm-1": 224, "symmetry": "Ag", "relative_intensity": null, "raman_active": true, "kinetic_energy": "O 87%"}, {"frequency_cm-1": 232, "symmetry": "Au", "relative_intensity": 2, "raman_active": false, "kinetic_energy": "O 79%"}, {"frequency_cm-1": 242, "symmetry": "Au", "relative_intensity": 9, "raman_active": false, "kinetic_energy": "O 93%"}, {"frequency_cm-1": 242, "symmetry": "Ag", "relative_intensity": null, "raman_active": true, "kinetic_energy": "O 89%"}, {"frequency_cm-1": 253, "symmetry": "Ag", "relative_intensity": null, "raman_active": true, "kinetic_energy": "O 51%, W 47%"}, {"frequency_cm-1": 263, "symmetry": "Au", "relative_intensity": 15, "raman_active": false, "kinetic_energy": "O 83%, W 17%"}, {"frequency_cm-1": 279, "symmetry": "Au", "relative_intensity": 2, "raman_active": false, "kinetic_energy": "O 53%, W 44%"}, {"frequency_cm-1": 308, "symmetry": "Ag", "relative_intensity": null, "raman_active": true, "kinetic_energy": "O 77%, W 21%"}, {"frequency_cm-1": 310, "symmetry": "Ag", "relative_intensity": null, "raman_active": true, "kinetic_energy": "O 96%"}, {"frequency_cm-1": 312, "symmetry": "Au", "relative_intensity": 31, "raman_active": false, "kinetic_energy": "O 92%"}, {"frequency_cm-1": 335, "symmetry": "Ag", "relative_intensity": null, "raman_active": true, "kinetic_energy": "O 88%"}, {"frequency_cm-1": 338, "symmetry": "Au", "relative_intensity": 22, "raman_active": false, "kinetic_energy": "O 81%, W 18%"}, {"frequency_cm-1": 343, "symmetry": "Au", "relative_intensity": 4, "raman_active": false, "kinetic_energy": "O 88%"}, {"frequency_cm-1": 353, "symmetry": "Ag", "relative_intensity": null, "raman_active": true, "kinetic_energy": "O 93%"}, {"frequency_cm-1": 354, "symmetry": "Au", "relative_intensity": 12, "raman_active": false, "kinetic_energy": "O 94%"}, {"frequency_cm-1": 361, "symmetry": "Au", "relative_intensity": 4, "raman_active": false, "kinetic_energy": "O 98%"}, {"frequency_cm-1": 374, "symmetry": "Ag", "relative_intensity": null, "raman_active": true, "kinetic_energy": "O 90%"}, {"frequency_cm-1": 384, "symmetry": "Ag", "relative_intensity": null, "raman_active": true, "kinetic_energy": "O 98%"}, {"frequency_cm-1": 399, "symmetry": "Au", "relative_intensity": 5, "raman_active": false, "kinetic_energy": "O 96%"}, {"frequency_cm-1": 431, "symmetry": "Ag", "relative_intensity": null, "raman_active": true, "kinetic_energy": "O 95%"}, {"frequency_cm-1": 465, "symmetry": "Au", "relative_intensity": 28, "raman_active": false, "kinetic_energy": "O 95%"}, {"frequency_cm-1": 478, "symmetry": "Ag", "relative_intensity": null, "raman_active": true, "kinetic_energy": "O 98%"}, {"frequency_cm-1": 512, "symmetry": "Au", "relative_intensity": 47, "raman_active": false, "kinetic_energy": "O 97%", "motion": "stretches W–O"}, {"frequency_cm-1": 513, "symmetry": "Ag", "relative_intensity": null, "raman_active": true, "kinetic_energy": "O 98%", "motion": "stretches W–O"}, {"frequency_cm-1": 537, "symmetry": "Ag", "relative_intensity": null, "raman_active": true, "kinetic_energy": "O 96%", "motion": "stretches W–O"}, {"frequency_cm-1": 543, "symmetry": "Au", "relative_intensity": 71, "raman_active": false, "kinetic_energy": "O 97%", "motion": "stretches W–O"}, {"frequency_cm-1": 642, "symmetry": "Au", "relative_intensity": 5, "raman_active": false, "kinetic_energy": "O 97%", "motion": "stretches W–O"}, {"frequency_cm-1": 651, "symmetry": "Ag", "relative_intensity": null, "raman_active": true, "kinetic_energy": "O 97%", "motion": "stretches W–O"}, {"frequency_cm-1": 691, "symmetry": "Ag", "relative_intensity": null, "raman_active": true, "kinetic_energy": "O 94%", "motion": "stretches W–O"}, {"frequency_cm-1": 722, "symmetry": "Au", "relative_intensity": 100, "raman_active": false, "kinetic_energy": "O 93%", "motion": "stretches W–O"}, {"frequency_cm-1": 820, "symmetry": "Au", "relative_intensity": 39, "raman_active": false, "kinetic_energy": "O 95%", "motion": "stretches W–O"}, {"frequency_cm-1": 828, "symmetry": "Ag", "relative_intensity": null, "raman_active": true, "kinetic_energy": "O 93%", "motion": "stretches W–O"}, {"frequency_cm-1": 843, "symmetry": "Ag", "relative_intensity": null, "raman_active": true, "kinetic_energy": "O 93%", "motion": "stretches W–O"}, {"frequency_cm-1": 852, "symmetry": "Au", "relative_intensity": 27, "raman_active": false, "kinetic_energy": "O 93%", "motion": "stretches W–O"}, {"frequency_cm-1": 941, "symmetry": "Ag", "relative_intensity": null, "raman_active": true, "kinetic_energy": "O 97%", "motion": "stretches W–O"}, {"frequency_cm-1": 941, "symmetry": "Au", "relative_intensity": 34, "raman_active": false, "kinetic_energy": "O 96%", "motion": "stretches W–O"}, {"frequency_cm-1": 972, "symmetry": "Au", "relative_intensity": 20, "raman_active": false, "kinetic_energy": "O 95%", "motion": "stretches W–O"}, {"frequency_cm-1": 981, "symmetry": "Ag", "relative_intensity": null, "raman_active": true, "kinetic_energy": "O 94%", "motion": "stretches W–O"}]}, "structure": {"cell": {"a": 6.014, "b": 7.084, "c": 7.605, "alpha": 72.55, "beta": 85.53, "gamma": 76.52}, "sites": [["Ag", "2i", 0.2212, 0.2132, 0.2452], ["Ag", "2i", 0.2237, 0.835, 0.539], ["W", "2i", 0.2321, 0.2465, 0.7239], ["W", "2i", 0.2254, 0.7906, 0.046], ["O", "2i", 0.0733, 0.7865, 0.2954], ["O", "2i", 0.1075, 0.1426, 1.0018], ["O", "2i", 0.1654, 0.5052, 0.6983], ["O", "2i", 0.2771, 0.5361, 0.0686], ["O", "2i", 0.2987, 0.9016, 0.8046], ["O", "2i", 0.3424, 0.2271, 0.5051], ["O", "2i", 0.482, 0.816, 0.1536]], "relaxed_in": "r²SCAN", "starting_structure": "a measured one from the Crystallography Open Database"}, "ground_state": {"method": "r²SCAN", "program": "dft", "energy_above_hull_meV_per_atom": 0, "magnetic_order": "none"}, "notes_on_the_results": {"notes": ["The Born charges, as means over directions and each element's atoms, are 1.41 for Ag, 6.03 for W and −2.12 for O. A line's dipole needn't follow from the mean Born charges, since their principal values run from 1.12 to 1.83 for Ag, from 4.43 to 7.76 for W and from −7.04 to −0.67 for O.", "The remaining notes are on the crystal's structure and ground state.", "The crystal's relaxation moved far from the starting structure."]}, "run_times": {"this_property": ["r²SCAN DFPT Γ-point phonons, permittivity and Born charges with their ground state (22 atoms, 60 k-points, further k-points of its own for the field's response): 10 s on one H100 GPU."]}}